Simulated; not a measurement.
{"property": "adsorption energy", "adsorbate": "CO", "adsorbate_name": "carbon monoxide", "adsorbate_formula": "CO", "surface": "bare monoclinic HfO₂(-111)", "series": ["Adsorption of light diatomic gases on bare monoclinic HfO₂(-111), changing the molecule", "Adsorption of CO on bare oxides, changing the oxide", "Adsorption of CO on bare HfO₂, changing its form and face", "Adsorption of CO on monoclinic HfO₂(-111), changing how the surface is ended"], "definition": "The energy of the slab with one adsorbate, less those of the relaxed clean slab and the free adsorbate, so that a negative one means binding. It has no zero-point, thermal or spin–orbit term.", "method": "Plane-wave PAW DFT, with a dipole correction and Gaussian smearing of 0.01 eV, extrapolated to none. r²SCAN+rVV10 relaxed the slabs at a cutoff of 570 eV with the Γ point. rev-vdW-DF2, RPBE-D3, HSE06-D3 and ωB97M-V are self-consistent single points on those structures, at 510 eV (570 for ωB97M-V). D3 is the dftd3 library's, with zero damping for RPBE and Becke–Johnson damping for HSE06. The free adsorbate is in a box, at Γ. The DFT code's cutoffs are the middle of a smooth edge, and its single points have its search for lower electronic states. The slab's runs have no spin, and that with the adsorbate was tested for a magnetic state.", "slab": "The slab was cut from the bulk crystal, with 3 trilayers, of which the lowest is held. Its back is bare and relaxed. Its cell has 72 O and 36 Hf, and one adsorbate on one side, which is 0.76 per nm².", "search": "The learned potential PET-MAD with D3 proposed poses from 80 starts and 24 further moves. DFT took a few steps in 10 trials, and went on to relax 3. The search was for the whole molecule, and didn't look for its reactions, whose products may lie much lower. Starts were put in contact, so a barrier may lie between the gas and a structure here.", "known_errors": "Against 25 measured energies of small molecules on bare MgO, TiO₂ and ZnO, r²SCAN+rVV10 passed our check. It missed them by 0.12 eV on average (20% of their mean), always binding too strongly, and changes between like cases by 0.08 eV (23%). The other methods' errors in the energies were 9% in rev-vdW-DF2, 17% in RPBE-D3, 24% in HSE06-D3 and 19% in ωB97M-V. In 76 adsorptions of molecules on silicon and, less often, its oxide and nitride, mostly weak ones, the mean differences from our values corrected to CCSD(T) were 8% (0.05 eV) for r²SCAN+rVV10, 10% for rev-vdW-DF2, 12% for ωB97M-V, 15% for RPBE-D3 and 17% for HSE06-D3. In 70 random cases, two searches that were at least as thorough as this one differed by over 0.05 eV in five (by up to 1.2 eV, or about 50%), and in a sixth only one of them found a minimum with the molecule whole. So a lower structure is missed in a few per cent or more. In 25 cases, 1.3 to 2 times the area moved the energy by 0.02 eV on average (1%), and 0.19 at most. In 27 cases on nine crystalline faces, a slab half as thick again moved it by 0.01 eV on average (1%) and 0.08 at most, but on rutile TiO₂(110) the thickness moved it by up to 0.3 eV (12%).", "adsorption_energy_eV": {"r²SCAN+rVV10": -0.62, "rev-vdW-DF2": -0.54, "RPBE-D3": -0.43, "HSE06-D3": -0.58, "ωB97M-V": -0.54}, "agreement": "The 5 functionals agree on the sign. They span 0.19 eV, or 31% of r²SCAN+rVV10's value.", "log10_of_the_desorption_rate_per_s": {"about": "Only an estimate, which takes the binding energy for the barrier. Its prefactor of 1e15 per second is assumed, and could be off by two or three powers of ten. Each 0.1 eV of error in the energy is about another, and r²SCAN+rVV10 mostly binds too strongly, so the true rate is probably higher, and may lie outside the range. A reaction may come first.", "150 °C": {"r²SCAN+rVV10": 8, "range_over_the_functionals": [8, 10]}, "300 °C": {"r²SCAN+rVV10": 10, "range_over_the_functionals": [10, 11]}}, "in_r²SCAN+rVV10": {"geometry": {"about": "A bond here is a distance within 0.4 Å of the sum of two covalent radii, or 0.3 Å with H.", "binding": "Its C is bonded to 1 Hf of the surface.", "bonds_to_the_surface": {"adsorbate C to surface Hf (which had bonds to 6 O)": {"ang": [2.5], "bond_index_ICOBI": [0.33]}}, "height_of_its_lowest_C_over_the_outermost_O_ang": 1.3, "its_most_changed_bonds_free_and_adsorbed_ang": {"C–O": [[1.126, 1.122]]}, "largest_move_in_the_slab_but_for_H_ang": {"O": 0.06}, "shortest_distance_to_its_periodic_images_ang": 11.65}, "parts_of_the_energy_eV": {"straining_the_slab": 0.05, "straining_the_adsorbate": 0.0, "joining_the_two_in_those_shapes": -0.67}, "rVV10's_term_within_the_whole_eV": -0.13, "bader_charges_e": {"net_on_the_adsorbate's_atoms": 0.0, "at_its_closest_bonds_before_and_after": {"adsorbate C": [1.21, 1.17], "surface Hf (which had bonds to 6 O)": [2.69, 2.7]}}, "dipole_of_the_free_adsorbate_debye": 0.18, "shift_of_the_vacuum_level_on_adsorption_eV": -0.19, "vibrations": {"about": "Harmonic and unscaled. The slab is fixed. Modes against the surface are rough, and those under 100 cm⁻¹ aren't listed.", "free_per_cm": [2196], "adsorbed_per_cm": [2228, 309, 279, 183], "change_of_zero_point_energy_on_adsorption_eV": 0.05}, "other_relaxed_structures": [{"binding": "Its C is bonded to 1 Hf of the surface.", "closest_bonds": ["adsorbate C to surface Hf (which had bonds to 6 O), 2.50 Å"], "energy_from_the_same_zero_eV": -0.55}], "structure": {"about": "In Å, from the slab's nearest atom, with z along the outward normal.", "cell_ang": [[11.87, 0.0, 0.0], [-4.945, 11.033, 0.0], [0.0, 0.0, 26.0]], "adsorbate": ["C 0.54 0.42 2.41", "O 0.81 0.74 3.45"], "nearest_atoms_of_the_slab": ["Hf 0.00 0.00 0.00", "O -0.61 2.11 0.57", "O 2.03 0.58 -0.07", "O -1.20 -1.56 0.66", "O 1.24 -1.74 0.17", "O 2.12 3.04 1.11", "O -2.02 0.47 -0.81", "Hf 3.15 -1.21 -0.35", "Hf 0.61 3.94 0.20", "Hf 3.22 2.25 -0.33"]}}, "orbital_levels_from_the_vacuum_eV": {"about": "A thin slab's edges differ from a thick crystal's, and may be those of either face. An empty level within 1.2 eV of the vacuum is left out.", "r²SCAN+rVV10": {"clean_slab_over_the_whole_zone": {"highest_filled": -6.84, "lowest_empty": -2.36}, "free_adsorbate": {"highest_filled": -9.43, "lowest_empty": -1.61}, "clean_slab_on_the_mesh": {"highest_filled": -6.86, "lowest_empty": -2.3}, "with_the_adsorbate_on_the_mesh": {"highest_filled": -6.67, "lowest_empty": -2.78, "shares_of_those_on_the_adsorbate": [0.0, 0.75]}}, "HSE06": {"clean_slab_over_the_whole_zone": {"highest_filled": -7.52, "lowest_empty": -1.91}, "free_adsorbate": {"highest_filled": -10.32}, "with_the_adsorbate_on_the_mesh": {"highest_filled": -7.35, "lowest_empty": -2.24, "shares_of_those_on_the_adsorbate": [0.0, 0.72]}}}, "runs_below": "They are those on the slab with its adsorbate, and any that ran out of memory. The references' had like inputs, and are left out with their warnings. The first steps were stopped after six on purpose, which the DFT code can call a failure.", "run_times": ["search for poses with the learned potential PET-MAD-S 1.6.0 and D3 (110 atoms): 1,199 s on 16 vCPUs (Intel Xeon).", "r²SCAN+rVV10 first steps from several poses in the DFT code, 3 runs (110 atoms): 280 to 774 s each on 8 vCPUs (AMD EPYC).", "r²SCAN+rVV10 relaxation, 3 runs (110 atoms): 48 to 243 s each on 8 vCPUs (AMD EPYC).", "r²SCAN+rVV10 forces at displaced structures, for vibrations, in the DFT code (110 atoms): 587 s on 8 vCPUs (AMD EPYC).", "r²SCAN+rVV10 single point, 2 runs (110 atoms): 319 to 424 s each on 8 vCPUs (AMD EPYC).", "rev-vdW-DF2 and RPBE single points (110 atoms): 75 s on 8 vCPUs (AMD EPYC).", "HSE06 single point (110 atoms): 15 s on one H200.", "ωB97M-V single point (110 atoms): 33 s on one H200."]}